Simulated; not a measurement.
{"formula": "Rb4Al2S5", "space_group": "Pna2_1", "property": "band gap under pressure", "method": {"name": "r²SCAN+rVV10, from cells of slightly less and more volume with the shape and atoms relaxed, at 0 K", "program": "dft", "known_error": "In our tests of r²SCAN on nine mostly stiff crystals without moments, the gap's dE/d ln V was on average 1.0 eV from the measured one and its dE/dP 7 meV per GPa, though a soft crystal's error per GPa can be many times that."}, "notes": ["The remaining notes are on the crystal's structure and ground state.", "The gap in r²SCAN+rVV10 is typically 20 to 30% too narrow, by our tests."], "values": {"gap_slope_with_pressure_meV_per_GPa": 165, "gap_slope_with_log_volume_eV": -4.3, "least_direct_gap_slope_with_log_volume_eV": -4.47, "hydrostatic_bulk_modulus_GPa": 26.1}, "structure": {"cell": {"a": 11.454, "b": 11.455, "c": 9.58}, "sites": [["Rb", "4a", 0.0177, 0.1087, 0], ["Rb", "4a", 0.0533, 0.5779, 0.4778], ["Rb", "4a", 0.2428, 0.3895, 0.739], ["Rb", "4a", 0.2462, 0.0751, 0.6318], ["Al", "4a", 0.0403, 0.7809, 0.9467], ["Al", "4a", 0.2502, 0.7368, 0.7646], ["S", "4a", 0.0081, 0.7467, 0.1702], ["S", "4a", 0.0887, 0.6245, 0.8143], ["S", "4a", 0.102, 0.1177, 0.3364], ["S", "4a", 0.2088, 0.8894, 0.908], ["S", "4a", 0.2366, 0.2869, 0.0437]], "relaxed_in": "r²SCAN+rVV10", "starting_structure": "a calculated one from the Materials Project"}, "ground_state": {"method": "r²SCAN+rVV10", "program": "dft", "energy_above_hull_meV_per_atom": 0, "band_gap_eV": 3.72, "magnetic_order": "none"}, "notes_on_the_results": {"notes": ["With 2% less and more volume (steps of 0.02 in ln V), and the shape and atoms relaxed, the pressure changes by +0.55 and −0.49 GPa, which is a bulk modulus of 26.1 GPa. Each 1% of volume changes a by 0.39%, b by 0.33% and c by 0.28%.", "The r²SCAN+rVV10 gap changes by +86 meV when squeezed and by −86 meV when stretched, so dE/d ln V is −4.30 eV and dE/dP is 164.8 meV per GPa.", "The least direct gap changes by +90 meV when squeezed and by −89 meV when stretched, so its dE/d ln V is −4.47 eV and its dE/dP is 171.6 meV per GPa."]}, "run_times": {"this_property": ["r²SCAN+rVV10 relaxation in a fixed cell, 6 runs (44 atoms, 36 k-points): from 33 s (1 step) to 1.7 min (5 steps) on 16 vCPUs (AMD EPYC), summing to 6.9 min.", "r²SCAN+rVV10 single point with band energies, 3 runs (44 atoms, 8 k-points, bands at 65 k-points): 93 s to 2.0 min each on 16 vCPUs (AMD EPYC), summing to 5.3 min.", "Together these used 3.3 vCPU-hours."]}}